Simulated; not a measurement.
{"formula": "BaZn2Ga2", "space_group": "I4/mmm", "property": "electric field gradients and quadrupole couplings", "method": {"name": "r²SCAN", "program": "dft", "known_error": "In our tests on 74 crystals, 83 quadrupole couplings of various elements lay typically 10% from the measured ones, and within 25% four times in five, though small ones can be far off."}, "notes": ["The gradients are for atoms at rest. Vzz is the tensor's principal value of largest size. A coupling is the size of eQVzz/h, for the isotope's tabulated quadrupole moment Q (Stone, IAEA, INDC(NDS)-0833, 2021)."], "caution": "Some of these results are doubtful; see the notes after them.", "values": {"sites": {"Ba": {"Vzz_1e21_V_per_m2": 4.14, "asymmetry": 0.0, "isotope": "137Ba", "quadrupole_coupling_size_MHz": 23.7, "highest_NQR_line_MHz": 11.8}, "Zn": {"Vzz_1e21_V_per_m2": -1.92, "asymmetry": 0.0, "isotope": "67Zn", "quadrupole_coupling_size_MHz": 5.66, "highest_NQR_line_MHz": 1.7}, "Ga": {"Vzz_1e21_V_per_m2": 2.33, "asymmetry": 0.0, "Vzz_axis": "along c (towards a neighbouring Ga)", "isotope": "69Ga", "quadrupole_coupling_size_MHz": 9.65, "highest_NQR_line_MHz": 4.82}}}, "structure": {"cell": {"a": 4.5, "c": 10.816}, "sites": [["Ba", "2a", 0, 0, 0], ["Zn", "4d", 0, 0.5, 0.25], ["Ga", "4e", 0, 0, 0.3759]], "relaxed_in": "r²SCAN", "starting_structure": "a calculated one from the Open Quantum Materials Database"}, "ground_state": {"method": "r²SCAN", "program": "dft", "energy_above_hull_meV_per_atom": 20, "magnetic_order": "none"}, "notes_on_the_results": {"notes": ["By Löwdin's projections, Ga's p orbital along the axis of Vzz holds 0.83 electrons, and the two across it 0.94 each on average. These counts move charge from anions to cations, so they compare only between sites with like neighbours, and to about 0.03 electron. In our tests an imbalance of under 0.2 electron followed the gradient poorly.", "At Ba and Zn, a coarser mesh of k-points may change the gradient by up to a quarter, or by 0.04 × 10²¹ V/m² where it is small."]}, "run_times": {"this_property": ["r²SCAN single point with electric field gradients, 2 runs (5 atoms): 23 s (1,600 k-points) and 62 s (3,888 k-points) on 4 vCPUs (Intel Xeon).", "r²SCAN single point (5 atoms, 864 k-points): 25 s on 4 vCPUs (Intel Xeon).", "Together these used 7.3 vCPU-minutes."]}}